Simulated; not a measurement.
{"formula": "KFeNbTe3", "space_group": "P2_1/m", "property": "relaxed structure and formation energy", "method": {"name": "r²SCAN+rVV10", "program": "dft"}, "notes": ["A learned potential took the relaxation's first steps, and DFT finished it. No distortion of lower symmetry was looked for, except any that an order of spins or orbitals brings, so the crystal may be unstable against one.", "The values with spin–orbit coupling rest on a further run, with no atom moved and the spins started along c. All the others leave it out.", "The hull is built from a list of measured and predicted phases of these elements, in the same method. Most of those were relaxed by a learned potential and then loosely by DFT, which in a few left the potential's cell as it was.", "In our tests the cohesive energies of 22 transition metals missed by 0.4 eV per atom on average, and a compound carries its elements' errors in proportion.", "A label such as Te1 counts that element's sites, in the structure's order.", "Our list of phases has no other structure of this formula, so none was compared.", "r²SCAN+rVV10 can give a metal moments that are too large, or that the real one lacks, and can choose the wrong order.", "r²SCAN puts the magnetic metals Cr, Fe and Co too low in energy beside many of their compounds, so this crystal's energy above the hull may be too high."], "caution": "Some of these results are doubtful; see the notes after them.", "structure": {"cell": {"a": 8.946, "b": 3.898, "c": 10.396, "beta": 113.88}, "sites": [["K", "2e", -0.0041, 0.25, 0.22], ["Fe", "2e", 0.4808, 0.25, 0.9005], ["Nb", "2e", 0.5292, 0.25, 0.3131], ["Te", "2e", 0.2342, 0.25, 0.653], ["Te", "2e", 0.2934, 0.25, 0.0433], ["Te", "2e", 0.6667, 0.25, 0.6208]], "relaxed_in": "r²SCAN+rVV10", "before_relaxation": {"source": "a calculated one from the Open Quantum Materials Database", "space_group": "P2_1/m", "cell": {"a": 9.29, "b": 3.764, "c": 10.437, "beta": 113.71}, "sites": [["K", "2e", 0.0003, 0.25, 0.2186], ["Fe", "2e", 0.4805, 0.25, 0.9019], ["Nb", "2e", 0.5304, 0.25, 0.3119], ["Te", "2e", 0.239, 0.25, 0.66], ["Te", "2e", 0.3027, 0.25, 0.0444], ["Te", "2e", 0.6639, 0.25, 0.6171]]}}, "values": {"formation_energy_eV_per_atom": -0.619, "energy_above_hull_meV_per_atom": 15, "cohesive_energy_eV_per_atom": 3.97, "band_gap_eV": 0.0, "states_at_fermi_level_per_eV_per_atom": 0.07, "unenhanced_sommerfeld_coefficient_mJ_per_K2_per_mol_of_atoms": 0.17, "density_g_per_cm3": 5.72, "volume_Å3_per_atom": 27.62, "magnetic_order": "ferrimagnetic", "kind_of_order_is_decided_in_this_method": false, "net_moment_μB_per_formula_unit": 2.0, "formation_energy_with_spin_orbit_eV_per_atom": -0.613, "band_gap_with_spin_orbit_eV": 0.0, "states_at_fermi_level_with_spin_orbit_per_eV_per_atom": 0.09, "dimensions_of_bonding": 3, "is_polar": false, "nearest_neighbours_Å": {"Fe–Te": 2.63, "Nb–Te": 2.74, "K–Te": 3.41}, "neighbours": {"K": "8 Te at 3.41 to 4.13 Å and 2 K at 3.90 Å", "Fe": "4 Te (1 at 2.63, 1 at 2.65 and 2 at 2.70 Å), 2 Fe at 2.76 Å and 2 Nb at 2.93 Å [FeTe₄ tetrahedron, angles 93 to 118°]", "Nb": "6 Te at 2.74 to 2.93 Å and 2 Fe at 2.93 Å [NbTe₆ octahedron, angles 76 to 111°]", "Te1": "1 Fe at 2.63 Å, 2 Nb at 2.79 Å and 3 K (2 at 3.46 and 1 at 4.13 Å)", "Te2": "3 Fe (1 at 2.65 and 2 at 2.70 Å), 1 Nb at 2.74 Å and 3 K (2 at 3.50 and 1 at 3.80 Å)", "Te3": "3 Nb (2 at 2.88 and 1 at 2.93 Å) and 2 K at 3.41 Å"}, "shortest_distances_of_other_pairs_Å": {"Nb–Nb": 3.9}, "lowest_mixture_of_other_formulas": [{"formula": "KNb2Te4", "space_group": "Pbcm", "share_of_atoms": 0.583, "formation_energy_eV_per_atom": -0.745, "structure_is_by_analogy": true}, {"formula": "KFeTe2", "space_group": "C2/c", "share_of_atoms": 0.333, "formation_energy_eV_per_atom": -0.599, "structure_is_by_analogy": true}, {"formula": "Fe", "share_of_atoms": 0.083}], "energy_above_that_mixture_meV_per_atom": 15}, "notes_on_the_results": {"notes": ["The states at the Fermi level are averaged over about 0.1 eV. Its bands overlap so little that this average may be what gives it most of them, so they and the Sommerfeld coefficient are only rough.", "Through its 4 Te, Fe shares edges with 2 Fe and 2 Nb, and corners with 2 Fe (Fe–Te–Fe 93°) and 1 Nb. Through its 6 Te, Nb shares edges with 2 Fe and 4 Nb, and a corner with 1 Fe. That count leaves out K.", "The formation energy is relative to bcc K, ferromagnetic bcc Fe, bcc Nb and trigonal Te.", "The magnetic order is undecided, since the lowest states are too close to rank with confidence.", "It has no gap, as the valence and conduction bands overlap, by at least 0.13 eV.", "With spin–orbit coupling it has no gap, as the valence and conduction bands, of both spins together, overlap by at least 0.06 eV. Without it there is none, as they overlap by at least 0.13 eV. The two overlaps come from different k-points, so a change in them needn't all be the coupling's.", "Its bands, in r²SCAN+rVV10, touch or overlap only slightly, and that functional can close a real gap."], "on_the_method": {"known_error": "On compounds with a large volume per atom in our tests, it missed measured formation enthalpies by 0.06 eV per atom and volumes by 1.7% on average. Its competing phases and elements may have used any of our builds. Put on one zero, their energies agreed within 0.13 meV per atom in nine of ten, but about one magnetic run in fifty ended in another state."}}, "run_times": {"relaxation_and_ground_state": ["The learned potential PET-OMat, first guess at the structure, which DFT may not use (12 atoms): 14 s on 4 vCPUs (AMD EPYC).", "r²SCAN+rVV10 single point (12 atoms, 32 k-points, spin-polarised): 1.9 min on 4 vCPUs (Intel Xeon).", "r²SCAN+rVV10 single point (12 atoms, 140 k-points, spin-polarised, light settings): 32 s on 16 vCPUs (Intel Xeon).", "r²SCAN+rVV10 relaxation (12 atoms, 120 k-points, spin-polarised, 6 steps): 48 s on 16 vCPUs (Intel Xeon).", "r²SCAN+rVV10 single point, 17 runs: from 4 s (12 atoms, 140 k-points, light settings) to 3.0 min (48 atoms, 36 k-points, spin-polarised, light settings) on 16 vCPUs, summing to 11 min.", "r²SCAN+rVV10 single point with band energies, 4 runs (12 atoms, 280 k-points, spin-polarised): from 28 s (bands at 216 k-points) to 54 s (bands at 28 k-points) on 16 vCPUs, summing to 3.1 min.", "r²SCAN+rVV10 single point with density of states (12 atoms, 70 k-points, 560-point k-mesh for the density of states, spin-polarised): 2.0 min on 16 vCPUs (Intel Xeon).", "r²SCAN+rVV10+SOC single point with density of states (12 atoms, 70 k-points, 560-point k-mesh for the density of states): 4.1 min on 16 vCPUs (AMD EPYC).", "r²SCAN+rVV10+SOC single point with band energies (12 atoms, 70 k-points, bands at 22 k-points): 76 s on 16 vCPUs (Intel Xeon).", "Together these used 6.2 vCPU-hours."]}}